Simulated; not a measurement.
{"formula": "Sc2Zr4N3S3", "space_group": "C2/c", "property": "relaxed structure and formation energy", "method": {"name": "r²SCAN", "program": "dft", "known_error": "On compounds other than oxides and halides in our tests, it missed measured formation enthalpies by 0.06 eV per atom and volumes by 1.6% on average. Its competing phases and elements may have used any of our builds. Put on one zero, their energies agreed within 0.13 meV per atom in nine of ten, but about one magnetic run in fifty ended in another state."}, "notes": ["A learned potential took the relaxation's first steps, and DFT finished it. No distortion of lower symmetry was looked for, except any that an order of spins or orbitals brings, so the crystal may be unstable against one.", "The hull is built from a list of measured and predicted phases of these elements, in the same method. Most of those were relaxed by a learned potential and then loosely by DFT, which in a few left the potential's cell as it was.", "In our tests the cohesive energies of 22 transition metals missed by 0.4 eV per atom on average, and a compound carries its elements' errors in proportion.", "The states at the Fermi level are averaged over about 0.1 eV.", "A label such as Zr1 counts that element's sites, in the structure's order.", "Our list of phases has no other structure of this formula, so none was compared."], "values": {"formation_energy_eV_per_atom": -1.948, "energy_above_hull_meV_per_atom": 57, "cohesive_energy_eV_per_atom": 6.45, "band_gap_eV": 0.0, "states_at_fermi_level_per_eV_per_atom": 0.37, "unenhanced_sommerfeld_coefficient_mJ_per_K2_per_mol_of_atoms": 0.87, "density_g_per_cm3": 5.57, "volume_Å3_per_atom": 14.74, "magnetic_order": "none", "dimensions_of_bonding": 3, "is_polar": false, "nearest_neighbours_Å": {"Sc–N": 2.24, "Zr–N": 2.27, "Sc–S": 2.63}, "neighbours": {"Sc": "3 N (2 at 2.24 and 1 at 2.30 Å), 3 S (1 at 2.63 and 2 at 2.64 Å), 8 Zr at 3.06 to 3.40 Å and 2 Sc at 3.07 and 3.57 Å [ScN₃S₃ octahedron, angles 79 to 95°]", "Zr1 and Zr2": "3 N at 2.27 to 2.32 Å, 3 S at 2.66 to 2.67 Å, 6 Zr at 3.03 to 3.63 Å and 4 Sc at 3.06 to 3.40 Å [ZrN₃S₃ octahedron, angles 79 to 97°]", "N1": "4 Zr at 2.28 Å and 2 Sc at 2.30 Å", "N2": "2 Sc at 2.24 Å and 4 Zr (2 at 2.27, 1 at 2.31 and 1 at 2.32 Å)", "S1 and S2": "2 Sc at 2.63 to 2.64 Å and 4 Zr at 2.66 to 2.67 Å"}, "lowest_mixture_of_other_formulas": [{"formula": "ScZrN2", "space_group": "P4/mmm", "share_of_atoms": 0.5, "formation_energy_eV_per_atom": -2.106, "structure_is_from": "OQMD"}, {"formula": "ZrS", "space_group": "P-6m2", "share_of_atoms": 0.417, "formation_energy_eV_per_atom": -1.859, "structure_is_by_analogy": true}, {"formula": "ScS", "space_group": "P6_3/mmc", "share_of_atoms": 0.083, "formation_energy_eV_per_atom": -2.123, "structure_is_by_analogy": true}], "energy_above_that_mixture_meV_per_atom": 57}, "structure": {"cell": {"a": 10.133, "b": 5.866, "c": 12.369, "beta": 105.79}, "sites": [["Sc", "8f", 0.0489, 0.0824, 0.8998], ["Zr", "8f", 0.1153, 0.4172, 0.0976], ["Zr", "8f", 0.2175, 0.4164, 0.4025], ["N", "4c", 0.25, 0.25, 0], ["N", "8f", 0.0807, 0.2408, 0.5002], ["S", "4e", 0, 0.5853, 0.25], ["S", "8f", 0.1658, 0.0831, 0.2499]], "relaxed_in": "r²SCAN", "before_relaxation": {"source": "a calculated one from the Open Quantum Materials Database", "space_group": "C2/c", "cell": {"a": 10.079, "b": 5.828, "c": 12.491, "beta": 105.56}, "sites": [["Sc", "8f", 0.0493, 0.0829, 0.8998], ["Zr", "8f", 0.116, 0.4165, 0.099], ["Zr", "8f", 0.2172, 0.4161, 0.4011], ["N", "4c", 0.25, 0.25, 0], ["N", "8f", 0.0807, 0.2417, 0.5001], ["S", "4e", 0, 0.5862, 0.25], ["S", "8f", 0.165, 0.0815, 0.2499]]}}, "notes_on_the_results": {"notes": ["Through its 3 N and 3 S, Sc shares a face with 1 Sc, edges with 1 Sc and 8 Zr, and corners with 1 Sc (Sc–N–Sc 180°) and 8 Zr. Through its 3 N and 3 S, each Zr shares a face with 1 Zr, edges with 4 Sc and 5 Zr, and corners with 4 Sc and 5 Zr (Zr–N/S–Zr 136 to 180°).", "The formation energy is relative to hcp Sc (ferromagnetic in r²SCAN, unlike the real metal; the moments lower that metal by about 40 meV per Sc atom), ω-Zr (lower in r²SCAN than its usual form), N₂ molecules and orthorhombic S₈.", "No lower state came from starting with parallel spins."]}, "run_times": {"relaxation_and_ground_state": ["The learned potential PET-MAD, first guess at the structure, which DFT may not use (24 atoms): 13 s on 4 vCPUs (AMD EPYC).", "r²SCAN single point (24 atoms, 30 k-points, spin-polarised): 20 s on 4 vCPUs (AMD EPYC).", "r²SCAN single point, 4 runs (24 atoms): from 10 s (100 k-points, light settings) to 24 s (288 k-points) on 16 vCPUs (AMD EPYC), summing to 60 s.", "r²SCAN relaxation, 2 runs (24 atoms): 21 s (144 k-points, 5 steps) and 39 s (288 k-points, 4 steps) on 16 vCPUs (AMD EPYC).", "r²SCAN single point with band energies (24 atoms, 144 k-points, bands at 202 k-points): 47 s on 16 vCPUs (AMD EPYC).", "Together these used 47 vCPU-minutes."]}}